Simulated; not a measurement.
{"formula": "Ba3ZnNb2O9", "space_group": "P-3m1", "property": "refractive index and optical absorption", "method": {"name": "r²SCAN by independent particles, moved to HSE06's gap, without excitons, local fields, phonons or spin–orbit coupling", "program": "dft", "known_error": "In our tests on 54 crystals with direct gaps over 1.2 eV, it missed the refractive index measured below the gap by 3% on average, while Abbe numbers were about a quarter too high, and absorption near the edge was often only half the measured."}, "notes": ["The onsets share the error of HSE06's gap. In our tests on 35 oxides of early transition metals to which it gave over 4 eV, HSE06's gap was always wider than the measured one, mostly an edge of absorption, by 1.0 eV on average.", "Coordinates of k are in the reciprocal axes of the conventional cell.", "The remaining notes are on the crystal's structure and ground state.", "In a wide-gap oxide of Ti, V, Nb, Ta, Mo or W, the gap in r²SCAN is typically 0 to 15% below the measured edge of absorption, by our tests."], "structure": {"cell": {"a": 5.789, "c": 7.11}, "sites": [["Ba", "1a", 0, 0, 0], ["Ba", "2d", "1/3", "2/3", 0.3353], ["Zn", "1b", 0, 0, 0.5], ["Nb", "2d", "1/3", "2/3", 0.8227], ["O", "3e", 0.5, 0, 0], ["O", "6i", 0.1722, 0.8278, 0.6757]], "relaxed_in": "r²SCAN", "starting_structure": "a calculated one from the Materials Project"}, "values": {"refractive_index_at_long_wavelengths": 2.13, "electronic_permittivity": 4.54, "refractive_index_at_589_nm": 2.19, "refractive_index_at_589_nm_by_polarisation": {"across c": 2.19, "along c": 2.17}, "birefringence_at_long_wavelengths": 0.019, "birefringence_at_589_nm": 0.022, "abbe_number": 29, "onset_of_direct_absorption_at_1_per_μm_eV": 4.65, "onset_above_band_gap_eV": 0.3, "onset_of_direct_absorption_at_10_per_μm_eV": 4.81, "direct_absorption_at_589_nm_per_μm": 0, "efficiency_of_an_ideal_solar_cell_0.5_μm_thick_by_direct_absorption_percent": 0.0}, "ground_state": {"method": "r²SCAN", "program": "dft", "energy_above_hull_meV_per_atom": 0, "magnetic_order": "none"}, "notes_on_the_results": {"notes": ["Every transition is moved up by 0.99 eV, which makes the least direct gap 4.57 eV, as in HSE06. The band gap in HSE06 is 4.35 eV, and without phonons nothing is absorbed between the two.", "The transition across r²SCAN's least direct gap, at a point near k = (0, 0, 0.19), is forbidden or nearly so: its Kane energy 2|p|²/m is under 0.01 eV. The first transition at that point whose mean Kane energy is 1 eV or more lies 0.27 eV higher.", "The polarisations' onsets lie close together: their spread, from where one reaches 1 per μm to where all do, is 0.04 eV.", "Up to 12 eV, the mean ε₂, smoothed, has peaks of 6.9 at 6.1 eV, 5.5 at 8.8 eV and 6.3 at 9.6 eV."]}, "run_times": {"this_property": ["HSE06 single point with band energies (15 atoms, 36 k-points, bands at 2 k-points): 42 s on 16 vCPUs (AMD EPYC).", "r²SCAN single point with independent-particle optics, 2 runs (15 atoms, 100 k-points): 9 s (1 k-point for the optics, 52 empty bands) and 9.4 min (70 empty bands) on 4 vCPUs (Intel Xeon).", "Together these used 49 vCPU-minutes."]}}